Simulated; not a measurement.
{"formula": "SrIn", "space_group": "I4/mmm", "property": "relaxed structure and formation energy", "method": {"name": "r²SCAN", "program": "dft", "known_error": "On alloys and other crystals with few anions or none in our tests, it missed measured formation enthalpies by 0.05 eV per atom and volumes by 1.5% on average. Its competing phases and elements may have used any of our builds. Put on one zero, their energies agreed within 0.13 meV per atom in nine of ten, but about one magnetic run in fifty ended in another state."}, "notes": ["A learned potential took the relaxation's first steps, and DFT finished it. No distortion of lower symmetry was looked for, except any that an order of spins or orbitals brings, so the crystal may be unstable against one.", "The hull is built from a list of measured and predicted phases of these elements, in the same method. Most of those were relaxed by a learned potential and then loosely by DFT, which in a few left the potential's cell as it was.", "The states at the Fermi level are averaged over about 0.1 eV.", "A label such as Sr1 counts that element's sites, in the structure's order.", "The formation energy is relative to fcc Sr (ferromagnetic in r²SCAN, unlike the real metal; the moments lower that metal by about 8 meV per Sr atom) and tetragonal In."], "structure": {"cell": {"a": 7.702, "c": 8.898}, "sites": [["Sr", "4d", 0, 0.5, 0.25], ["Sr", "4e", 0, 0, 0.2012], ["In", "8h", 0.2925, 0.2925, 0]], "relaxed_in": "r²SCAN", "before_relaxation": {"source": "a calculated one from the Alexandria database", "space_group": "I4/mmm", "cell": {"a": 7.785, "c": 8.805}, "sites": [["Sr", "4d", 0, 0.5, 0.25], ["Sr", "4e", 0, 0, 0.2073], ["In", "8h", 0.286, 0.286, 0]]}}, "values": {"formation_energy_eV_per_atom": -0.56, "energy_above_hull_meV_per_atom": 0, "cohesive_energy_eV_per_atom": 2.66, "band_gap_eV": 0.0, "states_at_fermi_level_per_eV_per_atom": 0.47, "unenhanced_sommerfeld_coefficient_mJ_per_K2_per_mol_of_atoms": 1.11, "density_g_per_cm3": 5.1, "volume_Å3_per_atom": 32.99, "magnetic_order": "none", "dimensions_of_bonding": 3, "is_polar": false, "nearest_neighbours_Å": {"In–In": 3.2, "Sr–In": 3.49}, "neighbours": {"Sr1": "8 In at 3.55 Å and 4 Sr at 3.88 Å", "Sr2": "8 In (4 at 3.49 and 4 at 3.65 Å) and 5 Sr (1 at 3.58 and 4 at 3.88 Å)", "In": "2 In at 3.20 Å and 8 Sr (2 at 3.49, 4 at 3.55 and 2 at 3.65 Å)"}, "lowest_mixture_of_other_formulas": [{"formula": "Sr3In2", "space_group": "C2/c", "share_of_atoms": 0.625, "formation_energy_eV_per_atom": -0.484, "structure_is_by_analogy": true}, {"formula": "SrIn2", "space_group": "P6_3/mmc", "share_of_atoms": 0.375, "formation_energy_eV_per_atom": -0.621, "structure_is_from": "the Materials Project"}], "energy_above_that_mixture_meV_per_atom": -25}, "notes_on_the_results": {"notes": ["Another structure of this formula, one from the Materials Project in space group Fdd2, lies 4 meV per atom below the crystal, which counts as a tie, and its volume is about 4% larger.", "The relaxed crystal is itself among the listed phases, one built by analogy with a form of CaIn.", "No moments survive from a start with parallel spins."]}, "run_times": {"relaxation_and_ground_state": ["The learned potential PET-MAD, first guess at the structure, which DFT may not use (8 atoms): 18 s on 4 vCPUs (AMD EPYC).", "r²SCAN single point, 4 runs (8 atoms): from 7 s (5×5×5 k-mesh, light settings) to 14 s (7×7×7 k-mesh) on 4 vCPUs (AMD EPYC), summing to 42 s.", "r²SCAN relaxation (8 atoms, 192 k-points, 5 steps): 16 s on 16 vCPUs (Intel Xeon).", "r²SCAN single point with band energies (8 atoms, 192 k-points, bands at 89 k-points): 9 s on 16 vCPUs (AMD EPYC).", "Together these used 11 vCPU-minutes."]}}